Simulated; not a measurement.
{"formula": "P4S7", "space_group": "P2_1/c", "property": "electric field gradients and quadrupole couplings", "method": {"name": "r²SCAN+rVV10", "program": "dft", "known_error": "In our tests on 74 crystals, 83 quadrupole couplings of various elements lay typically 10% from the measured ones, and within 25% four times in five, though small ones can be far off."}, "notes": ["The gradients are for atoms at rest. Vzz is the tensor's principal value of largest size. A coupling is the size of eQVzz/h, for the isotope's tabulated quadrupole moment Q (Stone, IAEA, INDC(NDS)-0833, 2021). A site's number counts its element's sites in the structure's order.", "The remaining notes are on the crystal's structure and ground state.", "In a crystal of molecules, the gap in r²SCAN+rVV10 was typically 35 to 45% narrower than by G₀W₀ in our tests."], "structure": {"cell": {"a": 6.774, "b": 17.381, "c": 10.914, "beta": 125.59}, "sites": [["P", "4e", 0.0001, 0.0396, 0.2282], ["P", "4e", 0.1172, 0.2081, 0.1456], ["P", "4e", 0.4176, 0.1675, 0.5051], ["P", "4e", 0.432, 0.1196, 0.2193], ["S", "4e", 0.1752, 0.6342, 0.4147], ["S", "4e", 0.1755, 0.0758, 0.4552], ["S", "4e", 0.214, 0.044, 0.8081], ["S", "4e", 0.2248, 0.2424, 0.854], ["S", "4e", 0.2657, 0.012, 0.1943], ["S", "4e", 0.3371, 0.6361, 0.0438], ["S", "4e", 0.4201, 0.6948, 0.7855]], "relaxed_in": "r²SCAN+rVV10", "starting_structure": "a calculated one from the Materials Project"}, "values": {"sites": {"P1": {"Vzz_1e21_V_per_m2": -4.99, "asymmetry": 0.08}, "P2": {"Vzz_1e21_V_per_m2": -11.0, "asymmetry": 0.22}, "P3": {"Vzz_1e21_V_per_m2": -4.67, "asymmetry": 0.01}, "P4": {"Vzz_1e21_V_per_m2": -10.9, "asymmetry": 0.23}, "S1": {"Vzz_1e21_V_per_m2": -20.1, "asymmetry": 0.58, "Vzz_axis": "at 87° to its shortest bond (to P)", "isotope": "33S", "quadrupole_coupling_size_MHz": 33.7, "highest_NQR_line_MHz": 17.8}, "S2": {"Vzz_1e21_V_per_m2": -20.9, "asymmetry": 0.64, "Vzz_axis": "at 89° to its shortest bond (to P)", "isotope": "33S", "quadrupole_coupling_size_MHz": 35.0, "highest_NQR_line_MHz": 18.7}, "S3": {"Vzz_1e21_V_per_m2": 17.6, "asymmetry": 0.06, "Vzz_axis": "towards a neighbouring P", "isotope": "33S", "quadrupole_coupling_size_MHz": 29.6, "highest_NQR_line_MHz": 14.8}, "S4": {"Vzz_1e21_V_per_m2": -21.2, "asymmetry": 0.52, "Vzz_axis": "at 87° to its shortest bond (to P)", "isotope": "33S", "quadrupole_coupling_size_MHz": 35.5, "highest_NQR_line_MHz": 18.5}, "S5": {"Vzz_1e21_V_per_m2": -20.6, "asymmetry": 0.56, "Vzz_axis": "at 87° to its shortest bond (to P)", "isotope": "33S", "quadrupole_coupling_size_MHz": 34.6, "highest_NQR_line_MHz": 18.2}, "S6": {"Vzz_1e21_V_per_m2": -20.5, "asymmetry": 0.56, "Vzz_axis": "at 86° to its shortest bond (to P)", "isotope": "33S", "quadrupole_coupling_size_MHz": 34.4, "highest_NQR_line_MHz": 18.1}, "S7": {"Vzz_1e21_V_per_m2": 17.7, "asymmetry": 0.09, "Vzz_axis": "towards a neighbouring P", "isotope": "33S", "quadrupole_coupling_size_MHz": 29.7, "highest_NQR_line_MHz": 14.8}}}, "ground_state": {"method": "r²SCAN+rVV10", "program": "dft", "energy_above_hull_meV_per_atom": 0, "magnetic_order": "none"}, "notes_on_the_results": {"notes": ["By Löwdin's projections, S2's p orbital along the axis of Vzz holds 1.82 electrons, and the two across it 1.27 each on average; S4's p orbital along the axis of Vzz holds 1.81 electrons, and the two across it 1.25 each on average; S5's p orbital along the axis of Vzz holds 1.81 electrons, and the two across it 1.25 each on average. These counts move charge from anions to cations, so they compare only between sites with like neighbours, and to about 0.03 electron. In our tests such counts followed large changes of a gradient, but not always those of about 10%."]}, "run_times": {"this_property": ["r²SCAN+rVV10 single point with electric field gradients (44 atoms, 48 k-points): 20 s on 16 vCPUs (AMD EPYC).", "r²SCAN+rVV10 single point (44 atoms, 48 k-points): 30 s on 16 vCPUs (AMD EPYC).", "Together these used 13 vCPU-minutes."]}}